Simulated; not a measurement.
{"formula": "MnCr2TiO6", "space_group": "R3", "property": "electric field gradients and quadrupole couplings", "method": {"name": "r²SCAN+U (U = 1.7 eV on Mn, 1 eV on Cr and 1.4 eV on Ti)", "program": "dft", "known_error": "In our tests on 74 crystals, none a known magnet or with a U, 83 quadrupole couplings lay typically 10% from the measured ones, but small ones can be far off, and in four salts with nearly degenerate d orbitals Fe's Mössbauer splittings were mostly 1.6 to 3 times too large."}, "notes": ["The gradients are for atoms at rest. Vzz is the tensor's principal value of largest size. A coupling is the size of eQVzz/h, for the isotope's tabulated quadrupole moment Q (Stone, IAEA, INDC(NDS)-0833, 2021). A site's number counts its element's sites in the structure's order.", "The gradients are those of the magnetic state, whose order, uneven filling of the orbitals or slight distortion can give a site a gradient or an asymmetry that the structure's symmetry forbids. Where it makes a site's atoms differ, the largest is given. An NQR line leaves out the hyperfine field of that order, which would split it.", "The remaining notes are on the crystal's structure and ground state.", "In our tests on oxides, the gap in r²SCAN with a U missed measured ones by 0.5 eV on average, and was about as often too wide as too narrow.", "r²SCAN+U can choose the wrong magnetic order, or give one to a crystal that really has none."], "structure": {"cell": {"a": 5.076, "c": 13.759}, "sites": [["Mn", "3a", 0, 0, 0], ["Cr", "3a", 0, 0, 0.2106], ["Cr", "3a", 0, 0, 0.7111], ["Ti", "3a", 0, 0, 0.5091], ["O", "9b", -0.0028, 0.3162, 0.1197], ["O", "9b", 0.0574, 0.6954, 0.2798]], "relaxed_in": "r²SCAN+U (U = 1.7 eV on Mn, 1 eV on Cr and 1.4 eV on Ti)", "starting_structure": "a calculated one from the Alexandria database"}, "values": {"sites": {"Mn": {"Vzz_1e21_V_per_m2": 4.0, "asymmetry": 0.0, "Vzz_axis": "along c", "isotope": "55Mn", "quadrupole_coupling_size_MHz": 31.9, "highest_NQR_line_MHz": 9.57}, "Cr1": {"Vzz_1e21_V_per_m2": 0.65, "asymmetry": 0.0, "isotope": "53Cr", "quadrupole_coupling_size_MHz": 2.35, "highest_NQR_line_MHz": 1.18}, "Cr2": {"Vzz_1e21_V_per_m2": -0.61, "asymmetry": 0.0, "isotope": "53Cr", "quadrupole_coupling_size_MHz": 2.23, "highest_NQR_line_MHz": 1.11}, "Ti": {"Vzz_1e21_V_per_m2": 3.07, "asymmetry": 0.0, "isotope": "49Ti", "quadrupole_coupling_size_MHz": 18.3, "highest_NQR_line_MHz": 3.93}, "O1": {"Vzz_1e21_V_per_m2": 3.59, "asymmetry": 0.76, "isotope": "17O", "quadrupole_coupling_size_MHz": 2.22, "highest_NQR_line_MHz": 0.611}, "O2": {"Vzz_1e21_V_per_m2": 4.22, "asymmetry": 0.78, "isotope": "17O", "quadrupole_coupling_size_MHz": 2.61, "highest_NQR_line_MHz": 0.716}}}, "ground_state": {"method": "r²SCAN+U", "program": "dft", "energy_above_hull_meV_per_atom": 48, "magnetic_order": "ferrimagnetic"}, "notes_on_the_results": {"notes": ["By Löwdin's projections, Mn's d orbitals hold 5.23 electrons, and dxy + dx²−y² − (dxz + dyz)/2 − dz² is +0.01, with z along the axis of Vzz. These counts move charge from anions to cations, so they compare only between sites with like neighbours, and to about 0.03 electron. A positive imbalance makes Vzz more positive, but uneven p orbitals, which aren't counted, often outweigh it."]}, "run_times": {"this_property": ["r²SCAN+U single point with electric field gradients (10 atoms, 432 k-points, spin-polarised): 27 s on 16 vCPUs (AMD EPYC).", "r²SCAN+U single point (10 atoms, 432 k-points, spin-polarised): 25 s on 16 vCPUs (AMD EPYC).", "Together these used 14 vCPU-minutes."]}}